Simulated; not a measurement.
{"formula": "RbUO3F", "space_group": "P2_1/m", "property": "spin–orbit splittings at the band edges", "method": {"name": "r²SCAN with spin–orbit coupling", "program": "dft", "known_error": "In our tests on 11 semiconductors with no atom heavier than tellurium, r²SCAN's split-off energies were typically 5% under the measured ones (in Carrier and Wei, arXiv:cond-mat/0403409), while its gaps are usually too narrow, and its spin splittings have had only one test against measurement (Sakano et al., arXiv:1205.3005)."}, "notes": ["The bands, and so the gap, were made self-consistent with spin–orbit coupling, with no atom moved.", "The crystal has an inversion, which with time reversal keeps every level twofold, so no band's spins are split.", "Coordinates of k are in the reciprocal axes of the conventional cell.", "The remaining notes are on the crystal's structure and ground state.", "Where empty 5f levels set the gap, that in r²SCAN can be far narrower than a hybrid functional's, and we haven't tested it against measurement.", "With spin–orbit coupling a gap in r²SCAN is usually too narrow, so it needn't be nearer the real one than the gap without."], "caution": "The crystal's structure or ground state is in some doubt; see the notes after the results.", "values": {"r²SCAN_gap_without_the_coupling_eV": 2.33, "r²SCAN_gap_with_the_coupling_eV": 1.87, "valence_top_at": "zone-boundary point k = (0, 0, 0.5)", "conduction_bottom_at": "near k = (0.33, 0.13, 0.17)", "valence_spin_splitting_meV": 0, "valence_spin_splitting_coefficient_α_eV_Å": 0, "conduction_spin_splitting_meV": 0, "conduction_spin_splitting_coefficient_α_eV_Å": 0}, "structure": {"cell": {"a": 7.26, "b": 4.142, "c": 8.306, "beta": 126.73}, "sites": [["Rb", "2e", 0.2418, 0.25, 0.2552], ["U", "2e", 0.2784, 0.25, 0.7746], ["O", "2e", 0.0854, 0.25, 0.8494], ["O", "2e", 0.4522, 0.25, 0.6799], ["O", "2e", 0.5694, 0.25, 0.106], ["F", "2e", 0.978, 0.25, 0.4121]], "relaxed_in": "r²SCAN", "starting_structure": "a calculated one, made by putting other elements into a structure from the Materials Project or the Crystallography Open Database and relaxing it with the learned potential PET-OMat"}, "ground_state": {"method": "r²SCAN", "program": "dft", "energy_above_hull_meV_per_atom": 0, "magnetic_order": "none"}, "notes_on_the_results": {"notes": ["Without the coupling, neither edge is a threefold level that lies clear of the other bands, so no split-off energy is given.", "The remaining notes are on the crystal's structure and ground state.", "The crystal's relaxation moved far from the starting structure."]}, "run_times": {"this_property": ["r²SCAN+SOC single point with band energies (12 atoms, 48 k-points, with a search for the band edges over many further k-points): 15 s on 16 vCPUs (AMD EPYC)."]}}